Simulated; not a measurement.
{"material": "amorphous Sn₆₃In₂₉Ga₈ oxide", "nominal_atomic_percent": {"Ga": 2.84, "In": 10.3, "O": 64.48, "Sn": 22.38}, "how_its_cells_were_made": "The learned potential PET-MAD-S 1.6 cooled 6 melts of about 101 atoms (starting temperature 3400 to 4000 K) at 74 to 240 K/ps, with its pressure corrected to DFT's, to 45% of their starting temperature, and then to 300 K in a few ps. VASP, in r²SCAN+rVV10 without spin, then relaxed each glass's atoms and volume at 0 K. Springs kept the hot anions from pairing. So fast a quench leaves more disorder than a real glass has, and the composition may really crystallise or unmix.", "cells": 6, "density": {"method": "The volume that VASP's r²SCAN+rVV10 gave after the learned potential's quench.", "known_error": "It was 4% from the measured density (root mean square) in 45 oxide glasses and dense films.", "g_per_cm3": 6.64}, "thermal_conductivity": {"method": "Calculated by the harmonic theory of Allen and Feldman, in r²SCAN+rVV10 without spin, by our plane-wave PAW DFT code. That relaxed each cell's atoms again at its volume, to 0.003 eV/Å, and found its force constants by perturbation theory, at 500 eV and Γ. They were interpolated to 4×4×4 wavevectors, with the long-ranged forces of the Born charges. A mode's diffusivity sums its couplings to the others by the heat flux, and we gave that sum's delta function a Gaussian's standard deviation of 1 to 1.1 meV, which is four spacings of the lower half of the modes. The modes have Bose–Einstein statistics, and the structure is frozen at every temperature. Anharmonicity, the long free paths of sound waves, any electrons' heat and a film's interfaces are left out.", "known_error": "It usually reads low, and it failed its check on films. For about 55 bulk oxide glasses at room temperature, it gave a median 0.8 of the measured value, and 0.65 to 1.1 for eight in ten. About a quarter of those were measured as diffusivities, which we multiplied by our own heat capacities. For 19 oxide and nitride films the median was 0.8 too, but that range was 0.5 to 1.6, and it predicted the changes between one laboratory's films no better than assuming none. In–Zn and In–Ga–Zn oxides read 0.45 to 0.75, and no oxide of Hf or Zr could be checked. Other temperatures are nearly unchecked, and the cold values can be much lower still, as Si₃N₄'s was at 100 K.", "numerical_tests": "In tests on three to fourteen oxide cells each, other k-points, a higher cutoff or HSE06 moved the value at 300 K by under 2%. Twice the atoms moved Al₂O₃'s by 2%, and SiO₂'s by −1 ± 8%. VASP's force constants, with our own sum, agreed within 3% in two cells.", "cautions": ["Some of these results are doubtful; see the notes after them."], "at_300_k_w_per_m_k": 0.822, "its_standard_error_over_the_cells": 0.005, "by_cell_at_300_k_w_per_m_k": {"1": 0.842, "2": 0.819, "3": 0.82, "4": 0.809, "5": 0.814, "6": 0.826}, "thermal_diffusivity_at_300_k_mm2_per_s": 0.331, "by_temperature_w_per_m_k": {"100 K": 0.444, "150 K": 0.592, "200 K": 0.697, "250 K": 0.77, "300 K": 0.822, "400 K": 0.885, "500 K": 0.919, "600 K": 0.94}, "notes_on_the_results": {"cautions": ["In cell 5, some interpolated modes away from Γ are imaginary, and are left out.", "In cell 5, halving or doubling the Gaussian changes the value at 100 K by 15%."]}}, "minimum_thermal_conductivity": {"method": "Cahill and Pohl's formula, for comparison, with the speeds of sound from Voigt's averages of VASP's r²SCAN+rVV10 elastic constants. For those a learned potential proposed how the ions follow a strain.", "known_error": "For about 75 oxides and nitrides, the value at 300 K was a median 1.0 times the measured one, and 0.7 to 1.6 for eight in ten. Such cells' Young's moduli average about a fifth under the measured ones, so the speeds are probably a tenth low.", "longitudinal_and_transverse_speeds_km_per_s": [5.25, 2.67], "at_300_k_w_per_m_k": 0.96, "at_high_temperature_w_per_m_k": 1.1}, "thermodynamics": {"method": "Our harmonic sums over the same r²SCAN+rVV10 modes of our DFT code, at constant volume.", "known_error": "They weren't checked against measurements. They leave out anharmonicity, expansion, the glass transition and the configurational entropy.", "heat_capacity_j_per_g_k": {"100 K": 0.158, "150 K": 0.235, "200 K": 0.296, "250 K": 0.341, "300 K": 0.374, "400 K": 0.416, "500 K": 0.44, "600 K": 0.455}, "vibrational_entropy_at_300_k_j_per_k_and_mole_of_atoms": 20.1, "zero_point_energy_mev_per_atom": 67.0}, "vibrations": {"method": "Our sums over the same harmonic r²SCAN+rVV10 modes and Allen–Feldman diffusivities of our DFT code, with the cells pooled. A participation ratio is 1 where all atoms share a mode's energy equally.", "known_error": "They weren't checked against measurements. In four cells of various glasses, VASP's wavenumbers agreed within about 5 cm⁻¹ (root mean square). So small a cell describes the lowest band poorly, and overstates a localised mode's participation ratio.", "columns": ["per cent of the modes", "their mean diffusivity in mm²/s", "per cent of the conductivity at 300 K", "their mean participation ratio at Γ", "per cent of the infrared intensity at Γ, by the Born charges of every cell"], "by_wavenumber_per_cm": {"0 to 50": [1.5, 1.016, 5.9, 0.16, 0.1], "50 to 100": [7.6, 0.506, 15.1, 0.25, 1.0], "100 to 150": [10.3, 0.448, 17.9, 0.31, 2.1], "150 to 200": [9.7, 0.404, 14.8, 0.37, 4.1], "200 to 250": [9.3, 0.323, 10.9, 0.4, 6.7], "250 to 300": [8.0, 0.241, 6.7, 0.37, 8.7], "300 to 350": [6.4, 0.208, 4.3, 0.31, 8.8], "350 to 400": [5.7, 0.212, 3.7, 0.26, 9.5], "400 to 450": [6.1, 0.248, 4.2, 0.26, 12.2], "450 to 500": [6.4, 0.27, 4.5, 0.27, 12.5], "500 to 550": [6.4, 0.27, 4.2, 0.27, 10.8], "550 to 600": [5.8, 0.248, 3.1, 0.25, 9.0], "600 to 650": [5.4, 0.232, 2.5, 0.22, 5.7], "650 to 700": [5.0, 0.175, 1.6, 0.17, 4.2], "700 to 750": [3.7, 0.108, 0.6, 0.12, 2.6], "750 to 800": [2.3, 0.055, 0.2, 0.06, 1.5], "800 to 850": [0.4, 0.006, 0.0, 0.02, 0.3], "850 to 900": [0.1, 0.002, 0.0, 0.02, 0.1]}}, "dielectric_response": {"method": "Perturbation theory in r²SCAN+rVV10 by our DFT code, on a shifted 2×2×2 mesh, with the ions' part from the harmonic modes at Γ. One soft mode can dominate that part in a cell, so these are medians over every cell.", "known_error": "These weren't themselves checked against measurements. In 356 oxide cells both constants were a median 2% above those of a method in VASP, whose static constant erred by about 25% against measured oxides. That one was 1.6 to 1.8 times too high for five of nine films with much La or Zr, and only 0.4 to 0.6 of the four highest measured constants, those of Nb₂O₅, SrTa₂O₆, LaLuO₃ and a bismuth borate.", "electronic_dielectric_constant": 4.33, "static_dielectric_constant": 15.1, "mean_born_charges_e": {"Ga": 3.06, "In": 3.39, "O": -2.1, "Sn": 4.1}}, "notes_on_the_results": {"remarks": ["1 of the 6 melts showed Bragg peaks at first, and ended amorphous only when cooled again, faster."]}, "run_times": ["r²SCAN+rVV10 relaxation, perturbation theory with a field and Allen–Feldman sums in our DFT code, 6 runs (96 to 104 atoms): 604 to 936 s each on 16 vCPUs (AMD EPYC)."]}